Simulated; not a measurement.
{"formula": "PtVO4", "space_group": "I4_1md", "property": "surface energy and band edges", "of": {"face": "(1 0 1)", "terminations": ["half a plane of Pt, with O at 0.89 Å and VO2 at 1.11 Å beneath it as cut", "half a plane of Pt, with O at 0.85 Å and PtO2 at 1.13 Å beneath it as cut"]}, "method": {"name": "r²SCAN on a slab, with HSE06 for the band edges that are marked so", "program": "dft"}, "notes": ["The cut leaves half of one plane on each side, and a face that ends in a whole plane can have very different values.", "The cut breaks 14.2 Pt–O (1.98 to 2.00 Å) and 3.6 V–O (1.94 Å) bonds per nm², for the two new faces together.", "The slab's two sides differ, so its energy and stress are their means, and any pair of numbers is in the order of the terminations.", "The slab is bare and stoichiometric. A learned potential (PET-OMat) chose its cut and starting positions, from which r²SCAN relaxed it, with its middle held.", "The values leave out spin–orbit coupling.", "The remaining notes are on the crystal's structure and ground state.", "r²SCAN can choose the wrong magnetic order, or give one to a crystal that really has none."], "caution": "Some of these results are doubtful; see the notes after them.", "structure": {"cell": {"a": 6.37, "c": 6.118}, "sites": [["Pt", "4a", 0, 0, 0], ["V", "4a", 0, 0, 0.4966], ["O", "8b", 0, 0.3026, 0.5043], ["O", "8b", 0, 0.3102, 0.9894]], "relaxed_in": "r²SCAN", "starting_structure": "a calculated one from the Open Quantum Materials Database", "slab": {"atoms": 144, "thickness_A": 26.5, "surface_cell": {"a": 5.44, "b": 10.53, "gamma": 101.0}}}, "values": {"mean_surface_energy_J_per_m2": null, "ionisation_energy_eV": null, "electron_affinity_eV": null}, "ground_state": {"method": "r²SCAN", "program": "dft", "energy_above_hull_meV_per_atom": 37, "magnetic_order": "antiferromagnetic"}, "notes_on_the_results": {"notes": ["The slab, or the cell that it's set against, may not have kept the crystal's state of spins and orbitals, since the slab has under a quarter of that cell's gap. So its figures are unreliable, and none is given as a value.", "The remaining notes are on the crystal's structure and ground state.", "Without a U, the gap in r²SCAN of a compound with moments on an open d shell can be several times too narrow."], "on_the_method": {"known_error": "None applies, since it gives no value."}}, "run_times": {"this_property": ["The learned potential PET-OMat, first guess at the structure, which DFT may not use (24 atoms): 10 s on 4 vCPUs (AMD EPYC).", "The learned potential PET-OMat, screening and relaxations of candidate slabs, 4 runs: from 1.9 min (at most 96 atoms, 1 face) to 5.6 min (at most 96 atoms, 8 faces) on 16 vCPUs, summing to 16 min.", "r²SCAN relaxation in a fixed cell, 8 runs (spin-polarised, cell with vacuum): from 89 s (96 atoms, 9 k-points, 7 steps) to 12 min (96 atoms, 15 k-points, 10 steps) on 16 vCPUs, summing to 43 min.", "r²SCAN relaxation in a fixed cell, 2 runs (144 atoms, spin-polarised, cell with vacuum): 7.3 min (30 k-points, 8 steps) and 14 min (28 k-points, 7 steps) on 32 vCPUs (AMD EPYC).", "r²SCAN single point, 20 runs (spin-polarised): from 29 s (24 atoms, 144 k-points) to 21 min (144 atoms, 63 k-points, cell with vacuum) on 16 vCPUs, summing to 99 min.", "r²SCAN single point, 2 runs (144 atoms, 60 k-points, spin-polarised, cell with vacuum): 18 to 22 min each on 32 vCPUs (Intel Xeon).", "r²SCAN single point with band energies, 4 runs (spin-polarised): from 11 s (24 atoms, 108 k-points, bands at 1 k-point) to 15 min (144 atoms, 63 k-points, bands at 16 k-points, cell with vacuum) on 16 vCPUs (AMD EPYC), summing to 30 min.", "r²SCAN single point with band energies (24 atoms, 30 k-points, bands at 1 k-point, spin-polarised): 49 s on 4 vCPUs (Intel Xeon).", "r²SCAN single point with band energies (144 atoms, 60 k-points, bands at 22 k-points, spin-polarised, cell with vacuum): 24 min on 32 vCPUs (Intel Xeon).", "HSE06 single point with band energies (24 atoms, 30 k-points, bands at 4 k-points, spin-polarised): 62 s on 16 vCPUs (AMD EPYC).", "HSE06 single point, 3 runs (spin-polarised, cell with vacuum): from 4.3 min (96 atoms, 4 k-points) to 24 min (96 atoms, 8 k-points) on 16 vCPUs, summing to 36 min.", "HSE06 single point (96 atoms, 12 k-points, spin-polarised, cell with vacuum): 12 min on 32 vCPUs (AMD EPYC).", "Together these used 112 vCPU-hours.", "These runs were for 4 cuts of its faces together."]}}